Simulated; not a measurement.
{"formula": "Ir2TiSn", "space_group": "I4/mmm", "property": "Mössbauer parameters", "of": {"nucleus": "193Ir"}, "method": {"name": "r²SCAN", "program": "dft", "known_error": "These runs use's own PAW data, which differ from the ground state's."}, "notes": ["Spin–orbit coupling is left out, which can move the gradients at and beside Ir and Sn. In our tests it moved some heavy elements' by next to nothing, and Bi's in Bi₂Se₃ by over half."], "structure": {"cell": {"a": 4.106, "c": 7.462}, "sites": [["Ir", "4d", 0, 0.5, 0.25], ["Ti", "2a", 0, 0, 0], ["Sn", "2b", 0, 0, 0.5]], "relaxed_in": "r²SCAN", "starting_structure": "a calculated one from the Alexandria database"}, "values": {"sites": {"Ir": {"isomer_shift_mm_per_s": -0.37, "quadrupole_splitting_mm_per_s": -0.08, "Vzz_1e21_V_per_m2": -0.5, "asymmetry": 0, "Vzz_axis": "along c"}}}, "ground_state": {"method": "r²SCAN", "program": "dft", "energy_above_hull_meV_per_atom": 37, "magnetic_order": "none"}, "notes_on_the_results": {"notes": ["The parameters are for atoms at rest. Velocities are for the γ ray of 73 keV. The splitting has the sign of eQVzz, for the ground level's tabulated quadrupole moment Q of +751 mb (Stone, IAEA, INDC(NDS)-0833, 2021).", "By Löwdin's projections in the DFT code, Ir's d orbitals hold 8.13 electrons, and dxy + dx²−y² − (dxz + dyz)/2 − dz² is −0.14, with z along the axis of Vzz. These counts move charge from anions to cations, so they compare only between sites with like neighbours, and to about 0.03 electron. A positive imbalance makes Vzz more positive, but uneven p orbitals, which aren't counted, often outweigh it.", "The isomer shift is against Ir metal, from the density at the nucleus by a straight line that is fitted to the measured shifts of 7 sites. So few sites make the known error itself unsure, and five of them are complex ions, which we calculated in salts of our own choice."]}, "run_times": {"this_property": ["r²SCAN single point with electric field gradients (4 atoms, 16,000 k-points): 2.2 min on 4 vCPUs (Intel Xeon).", "r²SCAN single point with electric field gradients on a coarser k-mesh as a check (4 atoms, 6,400 k-points): 21 s on 4 vCPUs (AMD EPYC).", "r²SCAN single point (4 atoms, 3,456 k-points): 19 s on 4 vCPUs (AMD EPYC).", "Together these used 11 vCPU-minutes."]}}